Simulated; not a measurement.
{"series": "CHNC*, on the clean faces of conductors", "what_changes": "the face", "about": "These values are gathered from the members' own records, and the series may have further members that aren't given here. A pair of members is compared in the methods that have both. The methods disagree on it if two put it in opposite orders, each by more than any stated margin, and it's otherwise too close to tell if one is within that margin. Signs are counted likewise. A percentage is null where the mean size is within the margin. Agreement between methods doesn't show that they're right.", "quantities": [{"quantity": "the energy of 2 CH4(g) + NH3(g) → CHNC* + 5 H2(g), in eV", "methods_and_checks": ["Plane-wave PAW DFT. rev-vdW-DF2 made the structures and vibrations, from starts that learned potentials proposed, and r²SCAN+rVV10, optB88-vdW and RPBE are single points on those structures. optB88-vdW is close kin to rev-vdW-DF2, so their agreement shows little, and RPBE has no dispersion, so it binds large fragments too weakly. A star marks what is adsorbed. Each fragment is alone in its cell on a clean face, where a film that grows is crowded and rough. Energies are electronic, with no zero-point energy unless they say so. Against 9 binding energies of H, O and small molecules on Ru, Rh and Ir, derived from measurements, the mean absolute error was 0.33 eV (29% of the mean size) in rev-vdW-DF2, 0.49 (43%) in r²SCAN+rVV10, 0.33 (29%) in optB88-vdW and 0.29 (25%) in RPBE. In rev-vdW-DF2, all of them were too strong. RPBE's error is mostly that of NH₃ and two alkanes, which it binds too weakly or not at all. In rev-vdW-DF2, 7 differences between them of over 0.2 eV (0.61 on average) were 25% off, and 100% had the right sign. So rev-vdW-DF2 missed our pass mark (0.2 eV and 25%, with differences under 50% off and 85% right in sign). Trends between faces are barely tested. No measured case had a halogen, a precursor or a large ligand, or was on Mo or a compound."], "members": [{"member": "Co(0001)", "rev-vdW-DF2": 3.77, "r²SCAN+rVV10": 4.53, "optB88-vdW": 3.82, "RPBE": 4.98}, {"member": "CoSi(100)", "rev-vdW-DF2": 3.64, "r²SCAN+rVV10": 4.06, "optB88-vdW": 3.58, "RPBE": 4.53}, {"member": "CoSi₂(110)", "rev-vdW-DF2": 3.54, "r²SCAN+rVV10": 3.79, "optB88-vdW": 3.56, "RPBE": 4.51}, {"member": "Ir(111)", "rev-vdW-DF2": 3.43, "r²SCAN+rVV10": 3.73, "optB88-vdW": 3.46, "RPBE": 4.32}, {"member": "IrSi(011)", "rev-vdW-DF2": 3.77, "r²SCAN+rVV10": 4.22, "optB88-vdW": 3.73, "RPBE": 4.56}, {"member": "Mo(111)", "rev-vdW-DF2": 2.14, "r²SCAN+rVV10": 2.48, "optB88-vdW": 2.21, "RPBE": 3.15}, {"member": "Ni(111)", "rev-vdW-DF2": 3.82, "r²SCAN+rVV10": 4.32, "optB88-vdW": 3.84, "RPBE": 4.94}, {"member": "Pt(111)", "rev-vdW-DF2": 3.62, "r²SCAN+rVV10": 3.87, "optB88-vdW": 3.63, "RPBE": 4.58}, {"member": "Rh(111)", "rev-vdW-DF2": 3.49, "r²SCAN+rVV10": 3.74, "optB88-vdW": 3.56, "RPBE": 4.55}, {"member": "Ru(0001)", "rev-vdW-DF2": 3.01, "r²SCAN+rVV10": 3.3, "optB88-vdW": 3.09, "RPBE": 4.08}, {"member": "Ru(10-11)", "rev-vdW-DF2": 2.57, "r²SCAN+rVV10": 2.85, "optB88-vdW": 2.7, "RPBE": 3.74}, {"member": "RuAl(110)", "rev-vdW-DF2": 3.32, "r²SCAN+rVV10": 3.65, "optB88-vdW": 3.32, "RPBE": 4.15}, {"member": "ScSi(010)", "rev-vdW-DF2": 3.6, "r²SCAN+rVV10": 4.1, "optB88-vdW": 3.42, "RPBE": 4.39}, {"member": "δ-Ni₂Si(100)", "rev-vdW-DF2": 4.0, "r²SCAN+rVV10": 4.49, "optB88-vdW": 4.01, "RPBE": 4.84}], "agreement": {"margin": 0.05, "all methods but RPBE": {"on_each_member's_sign": {"agree": 14, "disagree": 0}, "on_each_pair's_order": {"agree": 77, "disagree": 3, "too_close_to_tell": 11}}, "all methods": {"on_each_member's_sign": {"agree": 14, "disagree": 0}, "on_each_pair's_order": {"agree": 71, "disagree": 5, "too_close_to_tell": 15}}, "r²SCAN+rVV10 against rev-vdW-DF2": {"on_each_member's_sign": {"agree": 14, "disagree": 0}, "on_each_pair's_order": {"agree": 82, "disagree": 0, "too_close_to_tell": 9}, "mean_difference": 0.386, "mean_absolute_difference_as_percent_of_the_mean_size": 11.3, "mean_absolute_difference_in_changes_between_members_as_percent_of_their_mean_size": 28.9}, "optB88-vdW against rev-vdW-DF2": {"on_each_member's_sign": {"agree": 14, "disagree": 0}, "on_each_pair's_order": {"agree": 79, "disagree": 2, "too_close_to_tell": 10}, "mean_difference": 0.015, "mean_absolute_difference_as_percent_of_the_mean_size": 1.6, "mean_absolute_difference_in_changes_between_members_as_percent_of_their_mean_size": 14.8}, "RPBE against rev-vdW-DF2": {"on_each_member's_sign": {"agree": 14, "disagree": 0}, "on_each_pair's_order": {"agree": 73, "disagree": 4, "too_close_to_tell": 14}, "mean_difference": 0.971, "mean_absolute_difference_as_percent_of_the_mean_size": 28.5, "mean_absolute_difference_in_changes_between_members_as_percent_of_their_mean_size": 30.5}}}]}